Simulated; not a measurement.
{"formula": "W3MoSe8", "space_group": "P-6m2", "property": "vacancy", "of": {"defect": "Mo vacancy", "charge": 0}, "method": {"name": "r²SCAN+rVV10 supercell, relaxed in a fixed cell", "program": "dft", "known_error": "In 25 pure metals the vacancy's energy was 0.3 eV from the measured one on average and up to 1.1 eV off, and five vacancies other than O's in compounds with a gap were 0.2 to 1.1 eV too low; no alloy or metallic compound was checked, and of magnetic compounds only two oxides, whose O vacancies were 0.3 and 0.9 eV too high."}, "notes": ["Those differ slightly, which adds to the error of any difference between the runs, and can by itself fail a check.", "It is in a supercell of 108 atoms that repeats every 9.9 Å.", "In the compound the chemical potential of Mo is at most its element's, and wherever it is lower, the vacancy costs less by as much.", "A hybrid might put the form with bonded anions lowest, since a functional without exact exchange favours holes that are spread out. HSE with 34.5% exact exchange and spin–orbit coupling puts the Te–Te pair of CdTe's Cd vacancy 0.52 eV under the tetrahedral form (Kavanagh et al., arXiv:2103.00984).", "Only the neutral defect was calculated, though in a crystal with a gap a charged one may cost less.", "The values leave out spin–orbit coupling."], "caution": "Some of these results are doubtful; see the notes after them.", "structure": {"cell": {"a": 3.301, "c": 26.271}, "sites": [["W", "1a", 0, 0, 0], ["W", "2h", "1/3", "2/3", 0.2502], ["Mo", "1b", 0, 0, 0.5], ["Se", "2g", 0, 0, 0.1869], ["Se", "2g", 0, 0, 0.3136], ["Se", "2h", "1/3", "2/3", 0.0634], ["Se", "2h", "1/3", "2/3", 0.4369]], "relaxed_in": "r²SCAN+rVV10", "starting_structure": "an ordered model of a disordered alloy, made by putting other elements into a structure from the Materials Project or the Crystallography Open Database and relaxing it with the learned potential PET-OMat"}, "values": {"formation_energy_with_its_atom_put_in_its_element_eV": 6.05, "the_same_with_no_atom_moved_eV": 6.12, "element_as": "bcc Mo (space group Im-3m)", "change_of_net_moment_muB": null}, "ground_state": {"method": "r²SCAN+rVV10", "program": "dft", "energy_above_hull_meV_per_atom": 1, "magnetic_order": "none"}, "notes_on_the_results": {"notes": ["The energy with no atom moved is rough, since it adds the gain by relaxing as found on the relaxation's coarser k-points.", "Relaxing moves the nearest atoms: 6 Se by 0.02 Å inwards.", "It has a moment of 3.52 μB. This cell's electrons don't divide between the spins in whole numbers, as a lone defect's would, so its moment is unsure. The crystal's gap in r²SCAN+rVV10 is 1.04 eV, and the vacancy leaves 6.0 empty states in it, about 0.3 eV above the valence band (from −0.6 to 0.6 eV in this cell).", "The final run's finer k-points raised the vacancy's energy by 0.09 eV, which is included. A learned potential (PET-OMat) gave DFT its first guess, and found no other low minimum by pushing the atoms around this vacancy. Five further starting structures for DFT had a new bond or two between the vacancy's anions. Those gave no clearly lower form. Also relaxed: the same site from a starting structure with bonded anions, 0.31 eV higher (its largest move is Se's 0.51 Å and its shortest new contact is Se–Se at 2.42 Å).", "The remaining notes are on the crystal's structure and ground state.", "At its size, the gap in r²SCAN+rVV10 is typically 20 to 40% too narrow, by our tests, and can be under half the real one."]}, "run_times": {"this_property": ["The learned potential PET-OMat, relaxations of a supercell with a vacancy (107 atoms, 1 defect position): 56 s on 16 vCPUs (AMD EPYC).", "r²SCAN+rVV10 relaxation in a fixed cell, 13 runs (4 k-points): from 55 s (108 atoms, 5 steps) to 7.7 min (107 atoms, spin-polarised, 9 steps) on 16 vCPUs (AMD EPYC), summing to 43 min.", "r²SCAN+rVV10 single point, 25 runs (107 atoms, spin-polarised): from 58 s to 7.4 min (both of those: 4 k-points) on 16 vCPUs (AMD EPYC), summing to 78 min.", "r²SCAN+rVV10 single point (12 atoms, 81 k-points): 16 s on 4 vCPUs (Intel Xeon Platinum 8488C).", "r²SCAN+rVV10 single point (107 atoms, 4 k-points, spin-polarised): 17 min on 16 vCPUs (AMD EPYC).", "Together these used 37 vCPU-hours.", "Its runs, timed or not, include those on the perfect crystal, but not any shared ones behind its element's energy."]}}